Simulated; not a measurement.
{"formula": "MnPt12Sn3", "space_group": "P4/mmm", "property": "Mössbauer parameters", "of": {"nucleus": "119Sn"}, "method": {"name": "r²SCAN", "program": "dft", "known_error": "In our tests its isomer shifts missed 27 measured ones by 0.12 mm/s on average, and its splittings were typically a quarter off, and too large for tin(II)."}, "notes": ["The parameters are for atoms at rest. Velocities are for the γ ray of 23.87 keV. The splitting has the sign of eQVzz, for the excited level's tabulated quadrupole moment Q of −132 mb (Stone, IAEA, INDC(NDS)-0833, 2021). A site's number counts its element's sites in the structure's order.", "The hyperfine field rests on the calculated magnetic order, leaves out its orbital and dipolar parts, and isn't given as a value. At Sb in Pd₂MnSb it was 15% too large (Phys. Rev. C 13, OSTI 7362589).", "The isomer shift is against CaSnO₃ or SnO₂, from the density at the nucleus by a straight line that is fitted to the measured shifts of 27 sites. How well it ranks similar crystals hasn't been tested.", "Spin–orbit coupling is left out, which can move the gradients at and beside Pt and Sn. In our tests it moved some heavy elements' by next to nothing, and Bi's in Bi₂Se₃ by over half.", "The gradients are those of the magnetic state, whose order, uneven filling of the orbitals or slight distortion can give a site a gradient or an asymmetry that the structure's symmetry forbids.", "The remaining notes are on the crystal's structure and ground state.", "r²SCAN can give a metal moments that are too large, or that the real one lacks, and can choose the wrong order."], "caution": "The crystal's structure or ground state is in some doubt; see the notes after the results.", "structure": {"cell": {"a": 3.993, "c": 16.038}, "sites": [["Mn", "1a", 0, 0, 0], ["Pt", "1c", 0.5, 0.5, 0], ["Pt", "1d", 0.5, 0.5, 0.5], ["Pt", "2h", 0.5, 0.5, 0.2482], ["Pt", "4i", 0, 0.5, 0.1194], ["Pt", "4i", 0, 0.5, 0.3735], ["Sn", "1b", 0, 0, 0.5], ["Sn", "2g", 0, 0, 0.2433]], "relaxed_in": "r²SCAN", "starting_structure": "a calculated one from the Alexandria database"}, "values": {"sites": {"Sn1": {"isomer_shift_mm_per_s": 1.41, "quadrupole_splitting_mm_per_s": -0.07, "Vzz_1e21_V_per_m2": 0.83, "asymmetry": 0, "Vzz_axis": "along c", "contact_hyperfine_field_T": null}, "Sn2": {"isomer_shift_mm_per_s": 1.43, "quadrupole_splitting_mm_per_s": -0.04, "Vzz_1e21_V_per_m2": 0.5, "asymmetry": 0, "Vzz_axis": "along c", "contact_hyperfine_field_T": null}}, "mean_isomer_shift_mm_per_s": 1.42}, "ground_state": {"method": "r²SCAN", "program": "dft", "energy_above_hull_meV_per_atom": 5, "magnetic_order": "ferromagnetic", "kind_of_order_is_decided_in_this_method": false}, "notes_on_the_results": {"notes": ["At Sn1 the calculation gives a contact hyperfine field of −4.2 T, counted as positive along the crystal's net spin moment.", "At Sn2 the calculation gives a contact hyperfine field of +0.4 T, counted as positive along the crystal's net spin moment.", "By Löwdin's projections, Sn1's valence shell holds 1.44 s and 2.57 p electrons, of which the p orbital along the axis of Vzz holds 0.85 electrons, and the two across it 0.86 each on average; Sn2's valence shell holds 1.46 s and 2.61 p electrons, of which the p orbital along the axis of Vzz holds 0.88 electrons, and the two across it 0.86 each on average. These counts move charge from anions to cations, so they compare only between sites with like neighbours, and to about 0.03 electron. In our tests an imbalance of under 0.2 electron followed the gradient poorly. In a few test crystals an s electron was worth about +3.6 mm/s of shift, and a p electron −0.4.", "The remaining notes are on the crystal's structure and ground state.", "The magnetic order is undecided, since the lowest states are too close to rank with confidence."]}, "run_times": {"this_property": ["r²SCAN single point with electric field gradients, 2 runs (16 atoms, spin-polarised): 54 s (324 k-points) and 1.7 min (726 k-points) on 16 vCPUs (Intel Xeon).", "r²SCAN single point (16 atoms, 972 k-points, spin-polarised): 2.2 min on 16 vCPUs (Intel Xeon).", "Together these used 78 vCPU-minutes."]}}